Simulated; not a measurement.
{"formula": "Na2Ca3Al2F14", "space_group": "I2_13", "property": "electronic permittivity and Born charges", "method": {"name": "HSE06 perturbation theory, with the ions held, on the structure from r²SCAN", "program": "dft", "known_error": "In our tests of HSE06 on 19 crystals without moments, the electronic permittivity was typically 2% from the measured one, and at worst 35% too low."}, "notes": ["The indices and the reflectance, at normal incidence, hold well below the gap and above the vibrations, and the polarisability is by Clausius and Mossotti's relation.", "Tensors have x along a and y in the plane of a and b, and a Born tensor is that of the atom at its site's listed position, with a row for each direction of the field. An element's sites are numbered in the structure's order.", "The structure's stability wasn't tested in HSE06.", "The remaining notes are on the crystal's structure and ground state.", "The gap of a halide in r²SCAN is typically 25 to 35% too narrow, by our tests."], "structure": {"cell": {"a": 10.201}, "sites": [["Na", "8a", 0.0844, 0.0844, 0.0844], ["Ca", "12b", 0.4663, 0, 0.25], ["Al", "8a", 0.2472, 0.2472, 0.2472], ["F", "8a", 0.4605, 0.4605, 0.4605], ["F", "24c", 0.1194, 0.136, 0.3058], ["F", "24c", 0.1364, 0.3631, 0.8142]], "relaxed_in": "r²SCAN", "starting_structure": "a measured one from the Crystallography Open Database"}, "values": {"electronic_permittivity": 1.93, "refractive_index": 1.39, "principal_refractive_indices": [1.389, 1.389, 1.389], "birefringence": 0.0, "reflectance_below_the_gap": 0.027, "electronic_polarisability_Å3_per_formula_unit": 15.0, "electronic_permittivity_tensor": [[1.93, 0, 0], [0, 1.93, 0], [0, 0, 1.93]], "born_charges_e": [{"site": "Na", "mean": 1.1, "tensor": [[1.1, 0.04, 0.05], [0.05, 1.1, 0.04], [0.04, 0.05, 1.1]]}, {"site": "Ca", "mean": 2.31, "tensor": [[2.35, 0, 0], [0, 2.28, 0.1], [0, 0.1, 2.28]]}, {"site": "Al", "mean": 2.78, "tensor": [[2.78, -0.04, -0.03], [-0.03, 2.78, -0.04], [-0.04, -0.03, 2.78]]}, {"site": "F1", "mean": -1.11, "tensor": [[-1.11, 0.13, 0.11], [0.11, -1.11, 0.13], [0.13, 0.11, -1.11]]}, {"site": "F2", "mean": -1.03, "tensor": [[-1.08, -0.13, 0.24], [-0.11, -1.01, 0], [0.23, -0.01, -1.01]]}, {"site": "F3", "mean": -1.04, "tensor": [[-1.1, 0.25, -0.06], [0.28, -1.08, -0.15], [-0.05, -0.15, -0.95]]}]}, "ground_state": {"method": "r²SCAN", "program": "dft", "energy_above_hull_meV_per_atom": 0, "magnetic_order": "none"}, "run_times": {"this_property": ["HSE06 single point (42 atoms, 2×2×2 k-mesh): 17 s on 16 vCPUs (Intel Xeon).", "HSE06 DFPT permittivity and Born charges with their ground state (42 atoms, 2×2×2 k-mesh, further k-points of its own for the field's response): 67 s on 32 vCPUs (Intel Xeon).", "Together these used 40 vCPU-minutes."]}}